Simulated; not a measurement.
{"formula": "LaZn4Ga3", "space_group": "P4/mmm", "property": "electric field gradients and quadrupole couplings", "method": {"name": "r²SCAN", "program": "dft", "known_error": "In our tests on 74 crystals, 83 quadrupole couplings of various elements lay typically 10% from the measured ones, and within 25% four times in five, though small ones can be far off."}, "notes": ["The gradients are for atoms at rest. Vzz is the tensor's principal value of largest size. A coupling is the size of eQVzz/h, for the isotope's tabulated quadrupole moment Q (Stone, IAEA, INDC(NDS)-0833, 2021). A site's number counts its element's sites in the structure's order."], "caution": "Some of these results are doubtful; see the notes after them.", "values": {"sites": {"La": {"Vzz_1e21_V_per_m2": 5.95, "asymmetry": 0.0, "isotope": "139La", "quadrupole_coupling_size_MHz": 29.6, "highest_NQR_line_MHz": 6.35}, "Zn": {"Vzz_1e21_V_per_m2": -2.14, "asymmetry": 0.19, "isotope": "67Zn", "quadrupole_coupling_size_MHz": 6.3, "highest_NQR_line_MHz": 1.88}, "Ga1": {"Vzz_1e21_V_per_m2": 3.47, "asymmetry": 0.0, "Vzz_axis": "along c", "isotope": "69Ga", "quadrupole_coupling_size_MHz": 14.4, "highest_NQR_line_MHz": 7.18}, "Ga2": {"Vzz_1e21_V_per_m2": -0.66, "asymmetry": 0.0, "Vzz_axis": "along c (towards a neighbouring Ga)", "isotope": "69Ga", "quadrupole_coupling_size_MHz": 2.71, "highest_NQR_line_MHz": 1.36}}}, "structure": {"cell": {"a": 4.31, "c": 7.975}, "sites": [["La", "1a", 0, 0, 0], ["Zn", "4i", 0, 0.5, 0.3257], ["Ga", "1b", 0, 0, 0.5], ["Ga", "2h", 0.5, 0.5, 0.1538]], "relaxed_in": "r²SCAN", "starting_structure": "a calculated one from the Alexandria database"}, "ground_state": {"method": "r²SCAN", "program": "dft", "energy_above_hull_meV_per_atom": 14, "magnetic_order": "none"}, "notes_on_the_results": {"notes": ["By Löwdin's projections, Ga1's p orbital along the axis of Vzz holds 1.07 electrons, and the two across it 1.20 each on average; Ga2's p orbital along the axis of Vzz holds 0.94 electrons, and the two across it 0.99 each on average. These counts move charge from anions to cations, so they compare only between sites with like neighbours, and to about 0.03 electron. In our tests an imbalance of under 0.2 electron followed the gradient poorly.", "At La and Zn, a coarser mesh of k-points may change the gradient by up to a quarter, or by 0.04 × 10²¹ V/m² where it is small."]}, "run_times": {"this_property": ["r²SCAN single point with electric field gradients (8 atoms, 2,700 k-points): 17 s on 16 vCPUs (AMD EPYC).", "r²SCAN single point with electric field gradients (8 atoms, 1,280 k-points): 27 s on 4 vCPUs (AMD EPYC).", "r²SCAN single point (8 atoms, 576 k-points): 21 s on 4 vCPUs (AMD EPYC).", "Together these used 7.7 vCPU-minutes."]}}